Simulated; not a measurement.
{"material": "amorphous SiO₂/largely crystalline HfO₂ with an oxide layer of 75% Sn and 25% W", "family": "dipole layers between amorphous silica and largely crystalline hafnia", "design": {"dopant": "Sn", "codopant": "W", "share": 25}, "added_cations_1e14_per_cm2": {"Sn": 5.44, "W": 1.81}, "method": "Learned potentials made this structure. NEP89 quenched the two films, and PET-MAD relaxed them, and then, with every mass set to 25 u, melted the middle of the stack at 5000 K, held it at 3200 K for 4.5 ps, cooled it to 1400 K in 9 ps and then to 100 K, and relaxed it. r²SCAN at 500 eV (PAW, Γ point, dipole correction) then relaxed it for up to 12 steps, towards 0.12 eV/Å. Atoms tagged 0 stayed where the potentials put them, and those tagged 2 moved as one body. The undoped stacks' and crystalline oxides' values were calculated beforehand in the DFT code, with the same PAW files. A threshold shift is the vacuum step of a blank, which is the same stack with a layer of HfO₂, less this stack's.", "check_against_measurements": "This method missed its check: for six elements, differences between mean shifts were 0.32 V off, where 0.25 was allowed and predicting no change gives 0.44. That supports a large change's direction, and not its size. The other quantities are unchecked. No measured shift was compared for Sn. No measured shift was compared for W.", "limits": "There is no silicon channel, gate metal or fixed charge, and the layer was put at the interface by hand. The potentials have no explicit long-range electrostatics. PET-MAD's energies favour large dipoles more than r²SCAN's do, so it probably exaggerates differences between layers. The slab's free faces can set its gap. The melt's height is fixed by an assumed volume for each oxide, which the added thickness mostly repeats.", "note": "This is one small glass. Its step scatters from glass to glass by 0.6 to 1.2 V, depending on the layer, so only the mean of many is a prediction. A state's shares are as the DFT code divides it among the atoms, and another division would give other shares.", "zero_of_the_shifts": "The blank only adds HfO₂ to HfO₂, which should shift nothing, yet its vacuum step lies 0.26 ± 0.05 V from that of the stack with no layer, for an unknown cause. So the zero of these shifts is unsure by about that much, and those from the blank were mostly more negative than the measured ones. This layer's mean shift is negative from the blank and positive from the stack with no layer, so the calculation doesn't show which way it moves a threshold.", "threshold_shift_of_all_cells_V": {"mean": -0.111, "standard_error": 0.076, "cells": 116, "mean_from_the_stack_with_no_layer": 0.153}, "r2SCAN": {"vacuum_step_hafnia_less_silica_eV": -0.778, "slab_gap_eV": 2.506, "highest_filled_state_shares": {"O": 0.94, "Si": 0.0, "Hf": 0.05, "Sn": 0.0, "W": 0.0}, "lowest_empty_state_shares": {"O": 0.58, "Si": 0.02, "Hf": 0.04, "Sn": 0.32, "W": 0.04}, "threshold_shift_V": 0.324, "largest_force_left_eV_per_angstrom": 0.098, "dopants": {"Sn": {"effective_coordination_number": 5.27, "oxygen_bond_angstrom": 2.057, "share_of_its_oxygens_on_Si": 0.2, "share_of_its_oxygens_on_Hf": 0.84}, "W": {"effective_coordination_number": 4.8, "oxygen_bond_angstrom": 1.849, "share_of_its_oxygens_on_Si": 0.2, "share_of_its_oxygens_on_Hf": 0.7}}, "Si_O_Si_bridges": 43, "oxygens_on_one_Si": 10, "O_O_bonds": 0}, "structure_from_the_learned_potentials": {"cell_angstrom": [10.5, 10.5, 30.0], "elements": "O O Si Si Si O O O Si O O Si O O Si O Si O Si Si O O O O O Si O Si O O O O Si O Si Si O O Si O O O O Si O O O O O O Si O O Si O O O O O O Si O Si O Si Si O O O Si Si O O O O O O O Hf O O Hf O Hf O Hf Hf O Hf O Hf Hf O O Hf O O O Hf O O O O O O Hf O O Hf O O Hf O O Hf O Hf O Hf O Hf Hf Hf O Hf O Hf O O O Hf O O O O O O O O O Hf O O Hf O Sn Sn O O O O O O Sn O Sn O O Sn O O O O Sn O O O O W W", "tags": "11100011100110011011101000011110000000100010011110101111001111101011100022111121112122111221121122212221122111211111211112212211121212112211111211111111111111111111111111", "positions_angstrom": [[4.182, 9.658, 10.889], [9.204, 10.242, 11.259], [1.162, 6.752, 11.009], [5.177, 0.056, 7.004], [10.236, 8.836, 7.39], [8.065, 0.122, 8.703], [3.526, 3.694, 12.328], [10.391, 1.256, 9.505], [6.499, 1.173, 12.661], [1.141, 4.42, 7.783], [4.697, 5.555, 5.823], [2.484, 2.495, 12.1], [5.918, 2.667, 12.887], [2.021, 5.082, 5.419], [1.091, 3.98, 6.217], [2.514, 7.646, 10.883], [5.442, 9.183, 14.398], [6.965, 6.523, 6.967], [9.408, 10.452, 9.663], [4.874, 5.06, 9.585], [0.948, 6.249, 9.484], [5.476, 10.496, 8.567], [8.011, 6.823, 9.344], [4.266, 1.364, 6.605], [8.49, 2.088, 6.974], [3.159, 6.142, 5.949], [2.283, 10.496, 5.633], [5.579, 10.077, 10.154], [1.134, 3.072, 12.838], [2.169, 2.239, 10.536], [5.349, 6.57, 9.926], [9.384, 10.019, 6.594], [2.674, 8.983, 6.147], [4.204, 9.258, 6.724], [2.622, 1.268, 6.617], [8.585, 3.684, 6.63], [8.774, 4.814, 7.811], [2.877, 6.382, 7.536], [1.503, 1.061, 9.643], [6.706, 0.15, 6.398], [2.934, 7.616, 5.265], [1.292, 8.655, 6.978], [4.762, 1.93, 17.732], [8.154, 0.487, 7.125], [1.854, 2.555, 6.038], [6.589, 8.826, 10.248], [3.258, 4.879, 9.539], [5.939, 0.081, 13.728], [5.495, 4.037, 10.672], [9.471, 7.399, 7.197], [5.117, 3.91, 12.24], [7.084, 4.106, 6.04], [7.312, 6.249, 14.329], [9.313, 0.219, 12.822], [6.201, 0.747, 11.116], [5.532, 8.012, 13.271], [10.009, 3.853, 5.784], [5.543, 4.683, 8.187], [2.094, 9.192, 12.837], [7.207, 6.734, 11.779], [6.787, 7.237, 10.309], [6.488, 8.726, 15.635], [2.68, 9.204, 11.299], [2.164, 1.002, 8.177], [6.321, 6.592, 13.128], [2.068, 5.464, 8.6], [3.024, 1.233, 12.92], [1.731, 10.176, 10.428], [9.626, 7.348, 15.231], [8.352, 6.4, 7.829], [6.032, 5.204, 6.713], [10.206, 9.215, 8.97], [9.343, 3.274, 23.09], [1.837, 10.135, 22.472], [10.064, 3.183, 19.023], [1.288, 9.005, 15.272], [3.886, 9.47, 14.879], [1.829, 1.562, 15.913], [3.28, 8.535, 22.92], [4.572, 5.028, 17.41], [4.646, 1.414, 21.017], [8.353, 9.283, 19.128], [9.922, 8.619, 24.735], [5.789, 3.666, 21.709], [1.868, 1.54, 24.396], [3.049, 1.499, 22.734], [5.886, 3.528, 17.323], [4.984, 5.636, 21.86], [8.13, 4.88, 15.45], [4.097, 3.317, 22.886], [8.654, 1.356, 22.886], [0.541, 0.009, 20.732], [4.906, 9.284, 20.133], [6.778, 4.691, 23.631], [5.946, 10.454, 21.783], [2.243, 5.02, 20.756], [9.734, 6.969, 22.849], [7.18, 7.682, 24.662], [5.905, 6.555, 23.71], [10.105, 0.244, 19.005], [9.848, 10.11, 22.595], [1.472, 3.491, 22.597], [1.949, 8.587, 24.55], [6.783, 1.919, 22.262], [2.706, 8.225, 21.05], [0.594, 6.861, 24.31], [1.691, 6.751, 22.611], [2.122, 1.742, 20.757], [6.239, 7.406, 20.601], [10.398, 6.013, 18.977], [1.86, 4.966, 24.619], [8.654, 4.836, 19.447], [7.79, 6.547, 19.714], [7.513, 3.335, 18.47], [0.869, 3.052, 16.807], [7.61, 0.634, 19.643], [8.687, 5.179, 22.851], [1.348, 5.391, 11.882], [0.811, 3.384, 20.592], [6.666, 8.356, 18.459], [0.794, 6.853, 20.657], [2.991, 5.112, 22.911], [0.48, 3.323, 24.291], [2.185, 3.378, 18.587], [8.35, 8.478, 23.256], [9.864, 1.358, 24.578], [2.046, 0.313, 14.382], [10.071, 5.028, 21.145], [4.635, 3.822, 19.867], [7.347, 10.272, 23.254], [3.34, 5.279, 18.988], [9.884, 5.149, 24.631], [10.468, 7.563, 11.775], [5.364, 8.327, 22.473], [7.396, 6.808, 22.277], [6.854, 3.406, 15.634], [3.91, 6.702, 23.972], [4.275, 10.459, 23.158], [9.026, 9.362, 13.796], [10.109, 1.718, 21.319], [5.665, 7.046, 17.237], [3.791, 8.491, 17.509], [9.828, 4.829, 16.653], [0.656, 10.208, 24.184], [1.58, 4.155, 15.214], [3.676, 1.994, 19.357], [8.751, 1.627, 18.283], [1.586, 6.556, 14.113], [7.455, 9.031, 21.036], [4.74, 6.787, 19.253], [8.104, 1.276, 12.995], [7.628, 4.279, 21.109], [9.719, 4.797, 13.868], [8.483, 9.026, 15.845], [7.153, 5.701, 17.035], [0.313, 8.123, 13.651], [0.26, 0.604, 13.402], [5.334, 5.318, 12.977], [10.49, 6.685, 17.07], [2.213, 7.118, 19.118], [4.61, 6.889, 15.547], [1.909, 6.419, 16.794], [8.107, 10.431, 17.198], [2.865, 7.714, 15.594], [10.318, 8.579, 20.401], [9.361, 8.245, 17.563], [2.465, 10.222, 19.254], [9.691, 2.147, 16.6], [0.947, 4.746, 13.624], [3.398, 8.689, 19.289]]}, "structure_after_r2SCAN": {"cell_angstrom": [10.5, 10.5, 30.0], "elements": "O O Si Si Si O O O Si O O Si O O Si O Si O Si Si O O O O O Si O Si O O O O Si O Si Si O O Si O O O O Si O O O O O O Si O O Si O O O O O O Si O Si O Si Si O O O Si Si O O O O O O O Hf O O Hf O Hf O Hf Hf O Hf O Hf Hf O O Hf O O O Hf O O O O O O Hf O O Hf O O Hf O O Hf O Hf O Hf O Hf Hf Hf O Hf O Hf O O O Hf O O O O O O O O O Hf O O Hf O Sn Sn O O O O O O Sn O Sn O O Sn O O O O Sn O O O O W W", "tags": "11100011100110011011101000011110000000100010011110101111001111101011100022111121112122111221121122212221122111211111211112212211121212112211111211111111111111111111111111", "positions_angstrom": [[4.179, 9.711, 10.883], [9.21, 10.273, 11.227], [1.149, 6.808, 10.93], [5.177, 0.056, 7.004], [10.236, 8.836, 7.39], [8.065, 0.122, 8.703], [3.485, 3.749, 12.353], [10.39, 1.283, 9.476], [6.514, 1.254, 12.601], [1.141, 4.42, 7.783], [4.697, 5.555, 5.823], [2.461, 2.541, 12.066], [5.892, 2.721, 12.852], [2.021, 5.082, 5.419], [1.091, 3.98, 6.217], [2.509, 7.692, 10.826], [5.432, 9.263, 14.268], [6.965, 6.523, 6.967], [9.418, 10.47, 9.637], [4.865, 5.089, 9.572], [0.936, 6.299, 9.415], [5.476, 10.496, 8.567], [8.007, 6.834, 9.337], [4.266, 1.364, 6.605], [8.49, 2.088, 6.974], [3.159, 6.142, 5.949], [2.283, 10.496, 5.633], [5.585, 10.099, 10.15], [1.058, 3.102, 12.711], [2.196, 2.274, 10.495], [5.342, 6.603, 9.893], [9.384, 10.019, 6.594], [2.674, 8.983, 6.147], [4.204, 9.258, 6.724], [2.622, 1.268, 6.617], [8.585, 3.684, 6.63], [8.774, 4.814, 7.811], [2.877, 6.382, 7.536], [1.501, 1.095, 9.63], [6.706, 0.15, 6.398], [2.934, 7.616, 5.265], [1.292, 8.655, 6.978], [4.663, 2.086, 17.424], [8.154, 0.487, 7.125], [1.854, 2.555, 6.038], [6.589, 8.844, 10.261], [3.249, 4.896, 9.547], [5.978, 0.17, 13.674], [5.464, 4.079, 10.679], [9.471, 7.399, 7.197], [5.08, 3.972, 12.242], [7.084, 4.106, 6.04], [7.254, 6.403, 14.338], [9.308, 0.294, 12.766], [6.209, 0.799, 11.068], [5.555, 8.133, 13.101], [10.009, 3.853, 5.784], [5.543, 4.683, 8.187], [2.077, 9.213, 12.797], [7.198, 6.712, 11.757], [6.784, 7.253, 10.298], [6.48, 8.804, 15.499], [2.678, 9.24, 11.264], [2.164, 1.002, 8.177], [6.279, 6.668, 13.094], [2.068, 5.464, 8.6], [2.991, 1.286, 12.899], [1.713, 10.22, 10.43], [9.621, 7.389, 15.063], [8.352, 6.4, 7.829], [6.032, 5.204, 6.713], [10.206, 9.215, 8.97], [9.368, 3.512, 22.76], [1.862, 10.372, 22.142], [10.011, 3.353, 18.712], [1.291, 8.994, 15.234], [3.879, 9.563, 14.717], [1.699, 1.602, 15.857], [3.305, 8.773, 22.59], [4.581, 5.263, 17.121], [4.674, 1.676, 20.697], [8.399, 9.343, 18.938], [9.946, 8.856, 24.405], [5.798, 3.888, 21.343], [1.893, 1.778, 24.067], [3.074, 1.736, 22.404], [5.803, 3.691, 17.153], [5.03, 5.883, 21.52], [8.148, 4.991, 15.341], [4.122, 3.554, 22.556], [8.679, 1.593, 22.556], [0.553, 0.244, 20.425], [4.913, 9.522, 19.783], [6.803, 4.929, 23.301], [6.023, 10.707, 21.402], [2.259, 5.306, 20.397], [9.759, 7.206, 22.519], [7.205, 7.919, 24.332], [5.93, 6.793, 23.38], [10.042, 0.427, 18.734], [9.873, 10.348, 22.265], [1.497, 3.728, 22.267], [1.974, 8.824, 24.22], [6.825, 2.181, 21.915], [2.799, 8.385, 20.728], [0.619, 7.099, 23.98], [1.716, 6.988, 22.282], [2.129, 1.983, 20.434], [6.226, 7.571, 20.328], [10.487, 6.116, 18.696], [1.885, 5.203, 24.29], [8.593, 5.121, 19.029], [8.018, 6.931, 19.513], [7.432, 3.426, 18.274], [0.701, 3.147, 16.668], [7.557, 0.726, 19.5], [8.712, 5.416, 22.521], [1.352, 5.44, 11.783], [0.784, 3.642, 20.27], [6.663, 8.453, 18.24], [0.752, 7.055, 20.396], [3.016, 5.349, 22.581], [0.505, 3.561, 23.961], [2.117, 3.622, 18.316], [8.375, 8.716, 22.927], [9.888, 1.596, 24.248], [2.038, 0.365, 14.368], [10.076, 5.245, 20.846], [4.657, 4.044, 19.477], [7.372, 10.509, 22.924], [3.16, 5.596, 18.531], [9.909, 5.387, 24.301], [10.453, 7.612, 11.686], [5.389, 8.564, 22.143], [7.418, 7.028, 21.976], [6.79, 3.615, 15.471], [3.934, 6.939, 23.642], [4.3, 10.697, 22.828], [9.003, 9.425, 13.706], [10.143, 1.957, 20.998], [5.69, 7.175, 17.012], [3.809, 8.614, 17.206], [9.857, 4.984, 16.486], [0.68, 10.446, 23.854], [1.533, 4.191, 15.073], [3.654, 2.279, 19.077], [8.626, 1.751, 18.079], [1.566, 6.602, 14.019], [7.46, 9.186, 20.792], [4.669, 6.976, 18.971], [8.121, 1.375, 12.915], [7.593, 4.593, 20.709], [9.67, 4.865, 13.724], [8.473, 9.111, 15.701], [7.265, 5.8, 17.069], [0.314, 8.191, 13.54], [0.256, 0.627, 13.371], [5.302, 5.38, 12.977], [10.618, 6.832, 16.833], [2.076, 7.469, 18.772], [4.674, 7.015, 15.253], [2.055, 6.35, 16.639], [8.058, 10.515, 17.027], [2.908, 7.738, 15.382], [10.321, 8.801, 20.132], [9.454, 8.378, 17.351], [2.38, 10.4, 18.962], [9.481, 2.34, 16.35], [0.905, 4.78, 13.495], [3.384, 8.923, 18.982]]}, "run_times": ["melt and quench of 2 cells with the learned potential PET-MAD, 64 runs (170 atoms): 2,104 to 5,144 s each on 4 vCPUs (AMD EPYC, Intel Xeon).", "r²SCAN relaxation, 128 runs (170 atoms): 124 to 938 s each on 16 vCPUs (AMD EPYC, Intel Xeon).", "HSE06 single point, 3 runs (170 atoms): 432 to 1,078 s each on 16 vCPUs (AMD EPYC, Intel Xeon)."]}